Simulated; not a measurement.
{"formula": "CsAuTe", "space_group": "Pmma", "property": "effective masses", "method": {"name": "r²SCAN+rVV10 without spin–orbit coupling or phonons, as the bare bands' conductivity masses, averaged over each edge's carriers at 300 K", "program": "The DFT code and BoltzTraP2 26.3.1", "known_error": "In our tests against HSE06 with spin–orbit coupling, r²SCAN's mean masses were 8% off for the electrons of 12 semiconductors and 13% off for the holes of nine, which were mostly too light."}, "notes": ["A carrier's mass is the harmonic mean over directions.", "The distance to the next band is the least at one k-point, among the states within 0.1 eV of the edge.", "Spin–orbit coupling on its heavy atoms can change the masses markedly.", "The remaining notes are on the crystal's structure and ground state.", "The gap in r²SCAN+rVV10 is typically 20 to 30% too narrow, by our tests.", "With spin–orbit coupling a gap in r²SCAN+rVV10 is usually too narrow, so it needn't be nearer the real one than the gap without."], "caution": "The crystal's structure or ground state is in some doubt; see the notes after the results.", "values": {"electron_mass_mₑ": 0.36, "electron_masses_by_direction_mₑ": {"along a": 0.18, "along b": 0.62, "along c": 0.79}, "electron_density_of_states_mass_mₑ": 0.46, "effective_density_of_conduction_states_at_300_K_per_cm3": 7.9e+18, "conduction_bottom_at": "Γ", "distance_to_the_next_conduction_band_eV": 0.56, "hole_mass_mₑ": 0.76, "hole_masses_by_direction_mₑ": {"along b": 0.59, "along a": 0.84, "along c": 0.94}, "hole_density_of_states_mass_mₑ": 0.73, "effective_density_of_valence_states_at_300_K_per_cm3": 1.5e+19, "valence_top_at": "Γ", "distance_to_the_next_valence_band_eV": 0.33}, "structure": {"cell": {"a": 6.051, "b": 5.32, "c": 7.247}, "sites": [["Cs", "2e", 0.25, 0, 0.2882], ["Au", "2b", 0, 0.5, 0], ["Te", "2f", 0.25, 0.5, 0.7054]], "relaxed_in": "r²SCAN+rVV10", "starting_structure": "a measured one from the Crystallography Open Database"}, "ground_state": {"method": "r²SCAN+rVV10", "program": "dft", "energy_above_hull_meV_per_atom": 0, "magnetic_order": "none"}, "notes_on_the_results": {"notes": ["The remaining notes are on the crystal's structure and ground state.", "Learned potentials relaxed some other structures of this formula and put them higher, and DFT didn't calculate them, so one may still be lower."]}, "run_times": {"this_property": ["r²SCAN+rVV10 single point with band energies (6 atoms, 48 k-points, bands at 54 k-points): 11 s on 4 vCPUs (AMD EPYC).", "r²SCAN+rVV10 single point with band energies, 5 runs (6 atoms, 48 k-points): from 5 s (bands at 185 k-points) to 11 s (bands at 320 k-points) on 16 vCPUs (AMD EPYC), summing to 42 s.", "BoltzTraP2, band interpolation and Boltzmann transport (6 atoms, 3 bands, 578 irreducible k-points): 20 s on 4 vCPUs (AMD EPYC).", "Together these used 13 vCPU-minutes."]}}